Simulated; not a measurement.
{"formula": "ScCo4Sn4Ge2", "space_group": "I-42m", "property": "magnetic moments under pressure", "method": {"name": "r²SCAN, from cells of slightly less and more volume with the shape and atoms relaxed, at 0 K", "program": "dft", "known_error": "In our tests of r²SCAN on three strongly magnetic metals, the net moment's fall with pressure was within 12% of the measured one in two of them, but three times too small in YFe₂, and in 29 crystals whose d ln m/d ln V was 1 or more, another meta-GGA found no magnetic order in half, and typically differed by a factor of two in the rest."}, "notes": ["The values leave out spin–orbit coupling.", "The remaining notes are on the crystal's structure and ground state.", "r²SCAN puts the magnetic metals Cr, Fe and Co too low in energy beside many of their compounds, so one that has been made can seem unstable, most of all where that element is among its competing phases. r²SCAN puts grey tin, the reference for Sn, about 0.1 eV per atom too far below white tin, the metal (against the real difference in Mehl et al., arXiv:2010.07168). So a metal's formation energy can be about 0.1 eV too high for each Sn atom, as our fit to measured intermetallics also finds, with a wide scatter. That changes its energy above the hull only where elemental Sn is a competing phase."], "caution": "The crystal's structure or ground state is in some doubt; see the notes after the results.", "structure": {"cell": {"a": 6.277, "c": 9.439}, "sites": [["Sc", "2a", 0, 0, 0], ["Co", "8i", 0.1846, 0.1846, 0.4338], ["Sn", "8i", 0.1723, 0.1723, 0.7094], ["Ge", "4c", 0, 0.5, 0]], "relaxed_in": "r²SCAN", "starting_structure": "a calculated one from the Open Quantum Materials Database"}, "values": {"log_moment_slope_with_log_volume": 3.91, "hydrostatic_bulk_modulus_GPa": 125}, "ground_state": {"method": "r²SCAN", "program": "dft", "energy_above_hull_meV_per_atom": 84, "magnetic_order": "ferromagnetic"}, "notes_on_the_results": {"notes": ["With 2% less and more volume (steps of 0.02 in ln V), and the shape and atoms relaxed, in the same magnetic order, the pressure changes by +2.61 and −2.37 GPa, which is a bulk modulus of 125 GPa. Each 1% of volume changes a by 0.36% and c by 0.27%.", "The integral of the spin density's size, which is 0.15 μB per atom, changes by −7.67% when squeezed and by +7.98% when stretched, so d ln m/d ln V is 3.91. The net moment changes by −0.063 and +0.063 μB per formula unit.", "The remaining notes are on the crystal's structure and ground state.", "DFT often gives a metal weak moments that the real one lacks, so this one's may not be real."]}, "run_times": {"this_property": ["r²SCAN relaxation in a fixed cell, 5 runs (11 atoms, 8×8×8 k-mesh, spin-polarised): from 53 s (2 steps) to 2.7 min (3 steps) on 16 vCPUs (Intel Xeon), summing to 7.0 min."]}}